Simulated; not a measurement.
{"film": "amorphous In–Zn oxide (In:Zn = 1:3)", "defect": "one added H", "method": "Plane-wave PAW DFT in VASP 6.6.1, with the potentials In_d, Ga_d_GW, Zn, O and H, at 450 eV, in a periodic amorphous cell of about 72 metal atoms, made self-consistent at the one k-point (¼, ¼, ¼). Each run begins with a rough one in PBEsol, which in a charged cell gives a BRMIX warning, as it starts from neutral atoms. Every run is a single point at a structure that r²SCAN relaxed in our DFT code, in a cell that a learned potential had quenched. A defect's structure is a minimum from a search about one site. It needn't be the lowest there, nor its charge the stable one. The cell has one defect for about 100 O, and a uniform background cancels any charge. Its O are matched to the perfect film's by the least movement, which also names any vacant site, and a distance from the defect is from the nearest of that site and its H. r²SCAN and LAK are meta-GGAs, and HSE06 is a screened hybrid. A shift is a core electron's binding energy, as XPS sees it, less its element's mean in the perfect cell. An initial-state shift has no hole, and is that of the depth of r²SCAN's 1s level, for the metals too. A shift with the hole comes from the cost in total energy of taking an electron from one atom's O 1s, In 3d, Ga 2p or Zn 2p shell and out of the cell, while the valence electrons relax, without spin, and the atoms and the other core electrons are held. That cost less the 1s level's depth is set against its mean over eight O, or two atoms of that metal, drawn at random from the perfect cell, and the difference is added to the initial-state shift. A defect's cell is aligned with the perfect one on the levels of the half of the atoms that lie furthest from the defect. The atoms described are any hydroxyl's O, the nearest metal to any H on metal and, where electrons are trapped, the nearby metal or pair of metals whose spheres gain most s electrons in r²SCAN. Beside an H, those must also match the metals that hold the electrons in our DFT code. If that leaves no O or no metal, the most changed one is added, which is that within 4 Å whose 1s level the defect moves most, up or down. In, Ga and Zn count as bonded to O within 2.65, 2.35 and 2.5 Å, and to H within 2.45, 2.2 and 2.25, and H to O within 1.3.", "film's_making": "The film is modelled by 7 cubic, periodic and stoichiometric cells of 153 atoms, with no surface and no hydrogen of their own. A learned potential cooled each from a melt, at 30 K/ps from 1,900 to 700 K, at no pressure. Most compositions were cooled more slowly, but those like this one then tend to crystallise. 3 more of this film's cells were dropped for beginning to crystallise. r²SCAN relaxed the cells to zero pressure, though a cube keeps a shear stress of about 1 GPa, and aged them: it put a vacancy (neutral, and +2) or a proton at each O, or a hydride beside each metal atom, relaxed, undid that and relaxed again, and kept any form that was over 0.04 eV lower with no O–O or metal–metal bond. A wider search can still find lower ones. A sputtered or ALD film isn't made so, and its structure may differ.", "known_errors": "An initial-state shift can have the wrong sign beside a defect: in our first 450 or so defects, r²SCAN's hole added 0.4 to 1.0 eV at a hydroxyl, and took 0.3 to 1.0 eV from a metal with trapped electrons, 0.2 ± 0.1 from a hydride's metal and 0.1 ± 0.2 from an O beside a vacancy. Beside a charged defect that was alone, with no free carriers, the shifts would be roughly 0.2 eV higher for each positive charge and lower for each negative one, which can be 100% of them, and that isn't added. The few drawn atoms leave the zero of the shifts with a hole unsure by about 0.04 eV, or 8% of a shift of 0.5 eV. In five defects' cells, a cutoff of 600 eV or four k-points moved r²SCAN's shifts by at most 0.01 eV, or 2% of their mean size. Between gases, such shifts were within about 5% of those of PySCF with all electrons, though each metal had only two or three gases. No larger cell was tried, and no second code has repeated a film.", "lab_check": "Against hydroxyls' measured O 1s shifts in eight crystalline hydroxides and oxyhydroxides, r²SCAN's were 14% (0.16 eV) off on average, mostly too small, which passes our bar of 25%. LAK's and HSE06's were 12% off. In amorphous InGaZnO₄, ZnGa₂O₄ and ZnAl₂O₄, seven separations of O 1s from a metal's line, less the same in that metal's own oxide, were 92% (0.23 eV) off in r²SCAN, which misses that bar, though the sources themselves scatter by 0.1 to 0.3 eV. The shifts of metal–metal bonds in GaSe and InSe had the right sign and were 33% too small, but are too few for a test. No shift at a vacancy or a hydride was checked.", "series": "XPS shifts: added H atoms in amorphous In–Zn oxide (In:Zn = 1:3)", "cell": {"name": "cell 4, site 144", "atoms_with_no_defect": "In18 Zn54 O81", "side_Å": 12.36, "film's_density_g/cm³": 6.03}, "charge": "+1", "hydrogen_is": "a hydroxyl", "atoms_within_4_Å_of_the_defect_or_described_below,_by_their_numbers_in_this_cell,_xyz_in_Å": "H 153: 0.00 0.00 0.00; O 119: -0.23 0.50 -0.83; O 138: -0.44 -0.88 1.41; Zn 33: -2.01 1.35 -0.48; Zn 59: -1.03 -0.79 -2.12; Zn 57: -0.86 0.78 2.24; Zn 28: 1.40 -1.23 1.85; Zn 58: -1.69 -2.02 0.51; Zn 61: 1.20 1.27 -2.04; O 144: 1.93 -2.18 0.14; O 122: 0.11 2.53 1.84; O 97: -2.39 1.69 1.46; O 126: 2.32 0.39 2.35; O 146: 2.18 2.40 -0.77; O 98: -2.63 -1.69 -1.31; Zn 32: 0.73 -3.26 -0.85; O 116: -0.07 -2.40 -2.57; O 151: 2.06 -0.38 -2.90; O 143: -1.92 0.68 -2.98; Zn 25: 3.02 -1.44 -1.46; In 11: 2.23 2.53 1.62; O 88: -1.10 -3.69 -0.34; O 74: -1.86 3.24 -1.01", "atoms": [{"line": "O 1s of atom 119", "is": "a hydroxyl's O", "neighbours_(and_how_many_O_each_metal_has)": "Zn at 1.99 Å (4 O), Zn at 2.01 Å (4 O), Zn at 2.02 Å (4 O); H at 0.995 Å", "from_the_defect_Å": 1.0, "in_the_perfect_film": "Zn at 1.95 Å (4 O), Zn at 2.00 Å (4 O), Zn at 2.03 Å (4 O), Zn at 2.10 Å (4 O)", "moved_from_there_Å": 0.31, "initial-state_shift_in_r²SCAN_eV": 0.98, "of_which_the_change_from_the_perfect_film_eV": 0.79, "shift_with_the_hole_eV": {"r²SCAN": 1.68, "LAK": 1.81, "HSE06": 1.69}}, {"line": "Zn 2p of atom 57", "is": "the most changed metal within 4 Å", "neighbours": "O at 1.91, 1.94, 2.05 and 2.07 Å; nearest metal Zn at 2.86 Å", "from_the_defect_Å": 2.52, "in_the_perfect_film": "O at 1.94, 1.94, 2.05 and 2.08 Å; nearest metal Zn at 2.73 Å", "moved_from_there_Å": 0.05, "initial-state_shift_in_r²SCAN_eV": -0.07, "of_which_the_change_from_the_perfect_film_eV": -0.16, "shift_with_the_hole_eV": {"r²SCAN": -0.13, "LAK": -0.13, "HSE06": -0.15}}], "other_atoms_within_4_Å": {"columns": "the atom (and its neighbours), its distance from the defect in Å, its initial-state shift in r²SCAN, and the change in that from the perfect film, in eV", "rows": ["O 138 (Zn3, was Zn4) 1.72 -0.19 -0.09", "Zn 33 (4 O) 2.47 -0.09 -0.01", "Zn 59 (4 O) 2.49 0.37 0.07", "Zn 28 (4 O) 2.62 0.03 0.10", "Zn 58 (4 O) 2.68 -0.17 -0.15", "Zn 61 (4 O) 2.68 0.43 0.09", "O 144 (Zn4) 2.91 0.12 -0.11", "O 122 (In2Zn2) 3.13 -0.14 0.07", "O 97 (InZn3) 3.27 -0.32 0.07", "O 126 (In2Zn2) 3.33 -0.03 -0.01", "O 146 (In3Zn) 3.33 0.27 0.04", "O 98 (InZn4) 3.39 0.04 -0.07", "Zn 32 (4 O) 3.44 -0.38 0.00", "O 116 (InZn3) 3.51 0.35 0.08", "O 151 (Zn4) 3.58 0.13 0.06", "O 143 (Zn4) 3.61 -0.21 -0.05", "Zn 25 (4 O) 3.65 -0.09 0.05", "In 11 (6 O) 3.74 0.15 0.09", "O 88 (InZn3) 3.86 -0.16 -0.01", "O 74 (Zn4) 3.87 -0.27 0.03"]}, "initial-state_shifts_in_r²SCAN_of_the_cell's_80_O_other_than_a_hydroxyl's": {"mean_change_from_the_perfect_film_of_the_12_within_4_Å_eV": 0.0, "greatest_eV": {"here": 0.68, "at_the_same_sites_in_the_perfect_film": 0.7}, "number_over_+0.8_eV": {"here": 0, "at_the_same_sites_in_the_perfect_film": 0}}, "rough_addition_to_the_shifts_beside_the_defect_if_it_were_alone,_with_no_background_or_free_carriers,_as_a_point_charge_in_the_film's_calculated_static_permittivity_eV": 0.2, "mean_seconds_for_one_hole_on_16_vCPUs,_with_the_last_two_starting_from_r²SCAN's_orbitals": {"the start in PBEsol": 206, "r²SCAN": 376, "LAK": 582, "HSE06": 2256}, "run_times": ["r²SCAN ground state, with core levels and field gradients, in VASP, 2 runs (153 to 154 atoms): 417 to 526 s each on 16 vCPUs (AMD EPYC).", "single points with a core hole in r²SCAN, then LAK, then HSE06, in VASP, 2 runs (154 atoms): 3,413 to 3,429 s each on 16 vCPUs (Intel Xeon).", "LAK ground state, with core levels and field gradients, in VASP (154 atoms): 669 s on 16 vCPUs (AMD EPYC).", "HSE06 ground state, with core levels and field gradients, in VASP (154 atoms): 2,093 s on 16 vCPUs (Intel Xeon)."]}